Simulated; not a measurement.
{"formula": "YW3B4", "space_group": "Pmm2", "property": "electric field gradients and quadrupole couplings", "method": {"name": "r²SCAN", "program": "dft", "known_error": "In our tests on 74 crystals, 83 quadrupole couplings of various elements lay typically 10% from the measured ones, and within 25% four times in five, though small ones can be far off."}, "notes": ["The gradients are for atoms at rest. Vzz is the tensor's principal value of largest size. A coupling is the size of eQVzz/h, for the isotope's tabulated quadrupole moment Q (Stone, IAEA, INDC(NDS)-0833, 2021). A site's number counts its element's sites in the structure's order.", "Spin–orbit coupling is left out, which can move the gradients at and beside W. In our tests it moved some heavy elements' by next to nothing, and Bi's in Bi₂Se₃ by over half.", "We haven't compared a gradient at W1, W2 and W3 with measurement, so the known error doesn't cover it."], "caution": "Some of these results are doubtful; see the notes after them.", "structure": {"cell": {"a": 3.107, "b": 3.209, "c": 9.44}, "sites": [["Y", "1a", 0, 0, 0], ["W", "1b", 0, 0.5, 0.4984], ["W", "1c", 0.5, 0, 0.3131], ["W", "1d", 0.5, 0.5, 0.7514], ["B", "1a", 0, 0, 0.6887], ["B", "1b", 0, 0.5, 0.233], ["B", "1c", 0.5, 0, 0.5764], ["B", "1d", 0.5, 0.5, 0.1471]], "relaxed_in": "r²SCAN", "starting_structure": "a calculated one from the Materials Project"}, "values": {"sites": {"Y": {"Vzz_1e21_V_per_m2": 4.49, "asymmetry": 0.66}, "W1": {"Vzz_1e21_V_per_m2": -11.3, "asymmetry": 0.61}, "W2": {"Vzz_1e21_V_per_m2": 8.39, "asymmetry": 0.77}, "W3": {"Vzz_1e21_V_per_m2": -9.85, "asymmetry": 0.94}, "B1": {"Vzz_1e21_V_per_m2": 0.35, "asymmetry": 0.93, "Vzz_axis": "along c", "isotope": "11B", "quadrupole_coupling_size_MHz": 0.344, "highest_NQR_line_MHz": 0.195}, "B2": {"Vzz_1e21_V_per_m2": -0.24, "asymmetry": 0.34, "Vzz_axis": "along a", "isotope": "11B", "quadrupole_coupling_size_MHz": 0.234, "highest_NQR_line_MHz": 0.119}, "B3": {"Vzz_1e21_V_per_m2": -0.35, "asymmetry": 0.76, "Vzz_axis": "along b", "isotope": "11B", "quadrupole_coupling_size_MHz": 0.342, "highest_NQR_line_MHz": 0.186}, "B4": {"Vzz_1e21_V_per_m2": 0.35, "asymmetry": 0.06, "Vzz_axis": "along c", "isotope": "11B", "quadrupole_coupling_size_MHz": 0.343, "highest_NQR_line_MHz": 0.172}}}, "ground_state": {"method": "r²SCAN", "program": "dft", "energy_above_hull_meV_per_atom": 94, "magnetic_order": "none"}, "notes_on_the_results": {"notes": ["By Löwdin's projections, B1's p orbital along the axis of Vzz holds 0.88 electrons, and the two across it 0.89 each on average; B3's p orbital along the axis of Vzz holds 0.94 electrons, and the two across it 0.87 each on average; B4's p orbital along the axis of Vzz holds 0.89 electrons, and the two across it 0.88 each on average. These counts move charge from anions to cations, so they compare only between sites with like neighbours, and to about 0.03 electron. In our tests an imbalance of under 0.2 electron followed the gradient poorly.", "At Y, W1, W2 and W3, a coarser mesh of k-points may change the gradient by up to a quarter, or by 0.04 × 10²¹ V/m² where it is small.", "Where the asymmetry is near 1, Vzz's sign and axis say little."]}, "run_times": {"this_property": ["r²SCAN single point with electric field gradients, 2 runs (8 atoms): 11 s (1,950 k-points) and 18 s (4,104 k-points) on 16 vCPUs (AMD EPYC).", "r²SCAN single point (8 atoms, 968 k-points): 18 s on 4 vCPUs (AMD EPYC).", "Together these used 8.9 vCPU-minutes."]}}